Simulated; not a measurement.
{"property": "XPS core-level shifts at a defect", "host": "zinc-blende AlAs", "formula": "AlAs", "space_group": "F-43m", "defect": "a vacancy of Al", "symbol": "v_Al(-3)", "charge": -3, "series": ["Core-level shifts of the host's atoms around native defects in zinc-blende AlAs"], "method": "Every value is calculated by DFT, and not measured, in the plane-wave PAW program VASP 6.6.1. The cell has 216 sites, on a lattice from r²SCAN in our DFT code, with one mean-value k-point, a cutoff of 320 eV and the PAW files Al_GW and As_GW. The start is the lowest state of this charge in an earlier search of many sites, shapes and spins, in r²SCAN and HSE06. Its relaxation is in the meta-GGA r²SCAN, as a closed shell. That state's bonds, charges and core levels are used to choose at most three atoms, within 5.5 Å of the defect. On that structure, r²SCAN, the screened hybrid HSE06 and the GGA PBEsol give each one's binding energy as the difference of two total energies (ΔSCF), without and with a whole core hole. Its electron leaves the cell, the valence electrons relax, and the atoms and the other core electrons are held. The hole has no spin, and there is no spin–orbit coupling. Such an energy holds a constant of the PAW file, so only its shift is given, from a reference in the same supercell. Our own code aligns each cell with the perfect one by its far atoms' core levels, and takes out the potential of a charged defect's images, as Kumagai and Oba's point charges (Phys. Rev. B 89, 195205) in the crystal's calculated static permittivity. Bader charges are from critic2, with the smooth valence density summed in the whole density's basins, so they can differ from all-electron ones. The warm-ups start from neutral atoms' density, which in a charged cell draws a harmless warning from VASP's mixer (BRMIX).", "definitions": "A positive shift is to a higher binding energy. It's that between two peaks of one sample, with one Fermi level, in the limit of few defects. A defect that moves the Fermi level also moves all the peaks together, which isn't counted. A charged defect's own potential is counted, with no screening by free carriers or by a nearby defect of the other sign. The initial-state part is from the Kohn–Sham core level in the ground state, and the screening part is the rest, which is negative where the electrons screen the hole better than at the reference. The final state is the one that an SCF with a closed shell reached, and there are no satellites, widths or intensities. Few atoms lie beside a dilute defect, so a shift doesn't show that its peak could be seen. A small v is a vacancy.", "lab_check": "This method missed its lab check, whose mark was a mean miss of 25%. On 36 shifts of a host's atom with one or two known bonds changed, r²SCAN's mean miss was 0.63 eV, or 56% of the measured shifts' mean size (59% in HSE06 and 52% in PBEsol). Of the 34 that were measured at 0.3 eV or more, it gave 33 the right sign and 1 almost no shift, but it gave the smaller shift of Si–H in silicon the wrong sign. All are lines of O, C, Si, Ge or As, so no metal's line was checked, and none was measured at a lone defect in a bulk crystal. They are of the same bond at a surface, at an interface or in a film, where its strain, screening and charge differ. Our shift was too large in 13 of the 14 where our defect was charged (mostly O–H), and too small in 15 of the 22 where it was neutral. On 6 shifts between two forms of a guest, mostly in heavily doped or implanted samples, r²SCAN's mean miss was 2.55 eV (89%), with every sign right. Most of that miss is from two shifts in SiO₂ between forms of opposite charge, which it made about 2.5 times too large.", "known_error": "In our tests in r²SCAN, a cell about twice as large moved 35 shifts at 16 charged defects by a mean 0.02 eV (1.5% of their mean size) and at most 0.08, and 12 shifts at 6 neutral ones by a mean 0.04 eV (6%) and at most 0.15, at a deep defect in silicon. A cutoff of 600 eV with harder PAW files for the light elements moved 20 shifts by a mean 0.01 eV (0.7%). Like atoms' core levels in the perfect cells differ by up to 0.04 eV, and mostly by under 0.01, so a shift of under 0.1 eV means little. Searching 61 defects again, with three times the random moves, found a lower state at 7 of their 183 stable charges (4%).", "notes": ["With one k-point, atoms that should be alike beside a deep defect in silicon can differ in their places and shifts, and the most shifted of them is the one given. This host has shown the same error.", "This PAW file for As freezes the shallow 3d shell that holds the hole, which can put its shifts off, above all beside O or F. ", "In our tests on a few gas molecules, the frozen core of this PAW file for Al put two Al 2p shifts a mean 0.15 eV (12%) off all-electron ΔSCF's in PySCF."], "lines": [{"line": "As 3d", "atom": "As1", "which": "the As whose bonds the defect changes most, or one of several such, which is on or near a site of its own, 2.2 Å from the nearest part of the defect", "neighbours_in_r²SCAN": "3 Al at 2.40 to 2.41 Å", "Bader_charge_in_r²SCAN_e": -1.79, "against": "the line of As in the perfect crystal", "note": "With the hole the far atoms feel only part of the charge that they do of a hole in the perfect crystal (72% in r²SCAN). So some charge may have fallen towards that hole, or another final state may lie close by, and this shift is less sure.", "shift_eV": {"r²SCAN": -1.76, "HSE06": -1.76, "PBEsol": -1.61}, "agreement_between_methods": "The three methods agree on the sign. They span 0.15 eV, or 9% of their mean size.", "parts_in_r²SCAN_eV": {"initial_state": -1.7, "screening": -0.06}, "alignment_and_images_included_in_r²SCAN_eV": -0.71, "reference_sites_in_r²SCAN": [{"neighbours": "4 Al at 2.46 Å", "Bader_charge_e": -1.99}]}, {"line": "Al 2p", "atom": "Al10", "which": "of the Al at and around the defect, the one with the largest initial-state shift, which is on or near a site of its own, 3.9 Å from the nearest part of the defect", "neighbours_in_r²SCAN": "4 As at 2.40 to 2.49 Å", "Bader_charge_in_r²SCAN_e": 1.96, "against": "the line of Al in the perfect crystal", "shift_eV": {"r²SCAN": -1.07, "HSE06": -1.06, "PBEsol": -1.0}, "agreement_between_methods": "The three methods agree on the sign. They span 0.07 eV, or 7% of their mean size.", "parts_in_r²SCAN_eV": {"initial_state": -1.05, "screening": -0.02}, "alignment_and_images_included_in_r²SCAN_eV": -0.69, "reference_sites_in_r²SCAN": [{"neighbours": "4 As at 2.46 Å", "Bader_charge_e": 1.99}]}], "structure_in_r²SCAN": {"shape": "A 4-fold site of Al is empty.", "largest_force_eV_per_Å": 0.01, "triplet_above_the_closed_shell_at_this_structure_and_k_point_eV": 1.53, "nearest_and_most_shifted_atoms": {"columns": "atom, x, y and z (Å from the defect's middle), Bader charge (e), and initial-state shift (eV; Al 2p and As 3d) from its own site in the perfect crystal, or for one of the defect's own atoms from its reference", "rows": ["As1 -1.290 1.290 -1.290 -1.79 -1.70", "As2 -1.298 -1.293 1.293 -1.79 -1.72", "As3 1.293 1.299 1.293 -1.79 -1.72", "As4 1.293 -1.293 -1.298 -1.79 -1.72", "Al5 -2.761 0.083 -2.761 +1.96 -1.05", "Al6 -0.083 2.761 -2.761 +1.96 -1.05", "Al7 -2.761 2.761 -0.083 +1.96 -1.05", "Al8 2.762 0.089 2.762 +1.96 -1.05", "Al9 2.762 -2.762 -0.088 +1.96 -1.05", "Al10 -0.088 -2.762 2.762 +1.96 -1.05", "Al11 2.766 -0.086 -2.766 +1.96 -1.05", "Al12 0.086 -2.766 -2.766 +1.96 -1.05", "Al13 -2.766 -0.086 2.766 +1.96 -1.05", "Al14 -2.766 -2.766 0.086 +1.96 -1.05", "Al15 2.766 2.766 0.086 +1.96 -1.05", "Al16 0.086 2.766 2.766 +1.96 -1.05"]}, "primitive_cell_Å": ["2.8394 -2.8394 0.0000", "-2.8394 0.0000 -2.8393", "2.8394 2.8394 0.0000"], "supercell_matrix": [[-3, -6, -3], [-3, 0, 3], [-3, 0, -3]], "nearest_image_Å": 17}, "run_times": ["r²SCAN relaxation in VASP, with core levels and a triplet's single point (215 atoms): 1,194 s on 16 vCPUs (AMD EPYC).", "r²SCAN relaxation of the perfect cell in VASP, with core levels (216 atoms): 472 s on 16 vCPUs (AMD EPYC).", "r²SCAN single point in VASP, and its Bader charges in critic2, 2 runs (215 to 216 atoms): 317 to 361 s each on 16 vCPUs (AMD EPYC).", "r²SCAN single points without a core hole and with each, in VASP, from a semilocal warm-up, 3 runs (215 to 216 atoms): 641 to 1,559 s each on 16 vCPUs (AMD EPYC).", "HSE06 single point without a core hole, in VASP, from a semilocal warm-up, 2 runs (215 to 216 atoms): 947 to 1,271 s each on 16 vCPUs (AMD EPYC).", "HSE06 single point with a core hole, in VASP, from a semilocal warm-up, 4 runs (215 to 216 atoms): 1,215 to 1,848 s each on 16 vCPUs (AMD EPYC).", "PBEsol single points without a core hole and with each, in VASP, from a semilocal warm-up, 3 runs (215 to 216 atoms): 235 to 699 s each on 16 vCPUs (AMD EPYC).", "PBEsol single point without a core hole, in VASP, from a semilocal warm-up (216 atoms): 310 s on 16 vCPUs (AMD EPYC)."]}